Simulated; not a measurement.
{"formula": "Sr2ScPt4Al3", "space_group": "P-4m2", "property": "plasma frequency and Fermi velocity", "method": {"name": "r²SCAN", "program": "The DFT code and BoltzTraP2 26.3.1", "known_error": "In our tests on 28 metals, its plasma frequencies missed the measured ones by 13% in the median and were mostly too high, most of all in the magnets Fe and FeSn, at 1.7 and 2.6 times the measured."}, "notes": ["BoltzTraP2 interpolated the bands from 654 irreducible k-points. The sums over the Fermi surface are at 300 K, without spin–orbit coupling. The plasma frequency is Drude's, unscreened. All electrons are taken to have one mean free path λ, which isn't calculated. Correlations that make electrons heavier are left out."], "structure": {"cell": {"a": 4.388, "c": 10.659}, "sites": [["Sr", "2g", 0, 0.5, 0.2641], ["Sc", "1a", 0, 0, 0], ["Pt", "1c", 0.5, 0.5, 0.5], ["Pt", "1d", 0, 0, 0.5], ["Pt", "2g", 0, 0.5, 0.8578], ["Al", "1b", 0.5, 0.5, 0], ["Al", "2g", 0, 0.5, 0.6161]], "relaxed_in": "r²SCAN", "starting_structure": "a calculated one from the Alexandria database"}, "values": {"plasma_frequency_eV": 3.95, "rms_fermi_velocity_1e5_m_per_s": 5.08, "resistivity_times_mean_free_path_1e-16_ohm_m2": 17.1, "lowest_plasma_frequency_eV": 2.33, "highest_plasma_frequency_eV": 4.55, "resistivity_times_mean_free_path_along_best_axis_1e-16_ohm_m2": 13.0, "resistivity_times_mean_free_path_along_worst_axis_1e-16_ohm_m2": 45.2}, "ground_state": {"method": "r²SCAN", "program": "dft", "energy_above_hull_meV_per_atom": 33, "magnetic_order": "none"}, "notes_on_the_results": {"notes": ["The plasma frequency is 4.55 eV in the ab plane and 2.33 along c, with a root mean square of 3.95. On their own k-mesh, these sums have 0.47 states per eV and atom at the Fermi level.", "The resistivity times λ is 13.0 × 10⁻¹⁶ Ω m² in the ab plane and 45.2 along c, with a harmonic mean of 17.1."]}, "run_times": {"this_property": ["r²SCAN single point with band energies (10 atoms, 256 k-points, bands at 50 k-points): 31 s on 4 vCPUs (AMD EPYC).", "r²SCAN single point with band energies, 6 runs (10 atoms, 256 k-points): from 13 s (bands at 105 k-points) to 25 s (bands at 654 k-points) on 16 vCPUs (AMD EPYC), summing to 2.0 min.", "BoltzTraP2, band interpolation and Boltzmann transport, 4 runs (10 atoms, 9 bands): from 5 s (50 irreducible k-points) to 10 s (654 irreducible k-points) on 4 vCPUs (AMD EPYC), summing to 27 s.", "Together these used 35 vCPU-minutes."]}}